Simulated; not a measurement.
{"material": "amorphous Ga₀.₆Be₀.₄O₀.₇₉N₀.₃₄ on GaN", "family": "amorphous insulators on GaN and silicon carbide", "design": {"channel": "GaN", "host": "Ga", "guest": "Be", "share": 0.4, "nitrogen": 0.3}, "what": "one periodic stack of amorphous Ga₀.₆Be₀.₄O₀.₇₉N₀.₃₄ and GaN(0001), with two interfaces", "formula": "Be28Ga162H18N146O61", "method": "Quenched from the melt with the learned potential PET-MAD, and partly relaxed in r²SCAN with the channel's inner planes held. The barriers use this stack's line-up, HSE06 edges for the channel, and dielectric-dependent PBE0 edges for the vibrating glass. The channel is two mirrored halves, whose backs are capped with hydrogen and face each other across a gap.", "check_against_measurements": {"summary": "Barriers for holes were compared with 18 photoemission values from three groups, mostly of simple oxides on GaN. A change of insulator within one group's values was 0.63 eV off, against 1.03 eV for predicting no change, but among the metal oxides alone it was hardly better than predicting no change. Barriers for electrons failed the same check (1.6 eV off, no better than no change), and oxynitrides, the interface's own dipole and the other properties are unchecked.", "properties": {"barrier for holes": {"bar": "missed, with an error in a change of 0.63 eV, where 0.5 was allowed and predicting no change gives 1.03", "least_change_taken_as_resolved": "0.65 eV"}}, "failed": {"barrier for electrons": "an error in a change of 1.63 eV, against a bar of 0.50 and 1.60 for predicting no change"}}, "known_limit": "Against 12 measured cases on GaN and SiC, ten of this method's conduction edges were within about 0.8 eV, as often high as low. MgO's was about 3 eV too low, and that of an oxide of Al and Ti 1.5 eV too high. So a change in the barrier for electrons between insulators was no better than predicting none.", "caveats": ["By our own rule, a cell is partly crystallised if its cations' strongest Bragg peak is over half a perfect crystal's. Glassy ones have 0.15 to 0.4 of it, and some lie between.", "The hybrid's gaps of these glasses can miss those of real films by about 2 eV either way. Silica's is 9.9 eV against a measured 8.9 (Afanas'ev and Stesmans, 2000), and MgO's barriers on GaN are 2.3 eV for holes and 0.1 for electrons, against a measured 1.2 and 2.8 (Supardan and colleagues, 2019)."], "against_photoemission": "This very pair wasn't compared. In the check's Ga₂O₃ on GaN, the insulator's conduction edge over the channel's valence edge is 0.38 eV below one group's measured value, and the barrier for holes is within 0.1 eV of one group's measured value. Nitrogen moves the valence edge, and this design may miss by another amount.", "quench_ps": 14.4, "partly_crystallised": false, "strongest_bragg_peak_of_the_cations": 0.218, "barriers_ev": {"electrons": 0.731, "holes": 0.552}, "r2scan_gap_at_one_k_point_ev": 1.247, "largest_force_left_ev_angstrom": 0.067, "structure_from_learned_potential": {"lattice_angstrom": [[9.567, 5.524, 0.0], [-9.567, 5.524, 0.0], [0.0, 0.0, 48.217]], "sites_fractional": [["Ga", 0.0003, 0.5052, 0.5805], ["Ga", 0.1673, 0.8357, 0.5811], ["Ga", 0.0042, 0.0022, 0.5797], ["Ga", 0.1709, 0.3377, 0.5814], ["Ga", 0.3333, 0.6713, 0.5826], ["Ga", 0.3362, 0.1681, 0.5803], ["Ga", 0.5048, 0.5063, 0.5803], ["Ga", 0.6715, 0.843, 0.5839], ["Ga", 0.507, 0.0101, 0.5825], ["Ga", 0.6731, 0.339, 0.581], ["Ga", 0.8394, 0.674, 0.5813], ["Ga", 0.8438, 0.177, 0.583], ["N", 0.1672, 0.6702, 0.5677], ["N", 0.337, 0.0021, 0.5681], ["N", 0.1702, 0.1714, 0.5682], ["N", 0.3366, 0.5036, 0.5685], ["N", 0.5031, 0.84, 0.57], ["N", 0.5038, 0.3369, 0.5691], ["N", 0.6715, 0.6744, 0.5688], ["N", 0.8384, 0.0079, 0.5689], ["N", 0.6753, 0.1721, 0.569], ["N", 0.8343, 0.506, 0.5678], ["N", 0.0034, 0.8371, 0.5672], ["N", 0.0066, 0.3408, 0.5688], ["Ga", 0.1671, 0.6672, 0.5278], ["Ga", 0.3337, 0.9995, 0.5279], ["Ga", 0.1671, 0.1675, 0.5276], ["Ga", 0.3335, 0.5007, 0.528], ["Ga", 0.5005, 0.8341, 0.5289], ["Ga", 0.5007, 0.3339, 0.528], ["Ga", 0.6677, 0.6685, 0.5282], ["Ga", 0.8332, 0.0007, 0.5283], ["Ga", 0.6678, 0.1667, 0.5283], ["Ga", 0.8334, 0.501, 0.5276], ["Ga", 0.0004, 0.8333, 0.5273], ["Ga", 0.0006, 0.334, 0.528], ["N", 0.0, 0.5, 0.5148], ["N", 0.1667, 0.8333, 0.5148], ["N", 0.0, 0.0, 0.5148], ["N", 0.1667, 0.3333, 0.5148], ["N", 0.3333, 0.6667, 0.5148], ["N", 0.3333, 0.1667, 0.5148], ["N", 0.5, 0.5, 0.5148], ["N", 0.6667, 0.8333, 0.5148], ["N", 0.5, 0.0, 0.5148], ["N", 0.6667, 0.3333, 0.5148], ["N", 0.8333, 0.6667, 0.5148], ["N", 0.8333, 0.1667, 0.5148], ["Ga", 0.0, 0.5, 0.4742], ["Ga", 0.1667, 0.8333, 0.4742], ["Ga", 0.0, 0.0, 0.4742], ["Ga", 0.1667, 0.3333, 0.4742], ["Ga", 0.3333, 0.6667, 0.4742], ["Ga", 0.3333, 0.1667, 0.4742], ["Ga", 0.5, 0.5, 0.4742], ["Ga", 0.6667, 0.8333, 0.4742], ["Ga", 0.5, 0.0, 0.4742], ["Ga", 0.6667, 0.3333, 0.4742], ["Ga", 0.8333, 0.6667, 0.4742], ["Ga", 0.8333, 0.1667, 0.4742], ["N", 0.1667, 0.6667, 0.4609], ["N", 0.3333, 1.0, 0.4609], ["N", 0.1667, 0.1667, 0.4609], ["N", 0.3333, 0.5, 0.4609], ["N", 0.5, 0.8333, 0.4609], ["N", 0.5, 0.3333, 0.4609], ["N", 0.6667, 0.6667, 0.4609], ["N", 0.8333, 1.0, 0.4609], ["N", 0.6667, 0.1667, 0.4609], ["N", 0.8333, 0.5, 0.4609], ["N", 0.0, 0.8333, 0.4609], ["N", 1.0, 0.3333, 0.4609], ["Ga", 0.1667, 0.6667, 0.4203], ["Ga", 0.3333, 1.0, 0.4203], ["Ga", 0.1667, 0.1667, 0.4203], ["Ga", 0.3333, 0.5, 0.4203], ["Ga", 0.5, 0.8333, 0.4203], ["Ga", 0.5, 0.3333, 0.4203], ["Ga", 0.6667, 0.6667, 0.4203], ["Ga", 0.8333, 1.0, 0.4203], ["Ga", 0.6667, 0.1667, 0.4203], ["Ga", 0.8333, 0.5, 0.4203], ["Ga", 0.0, 0.8333, 0.4203], ["Ga", 1.0, 0.3333, 0.4203], ["N", 0.0, 0.5, 0.407], ["N", 0.1667, 0.8333, 0.407], ["N", 0.0, 0.0, 0.407], ["N", 0.1667, 0.3333, 0.407], ["N", 0.3333, 0.6667, 0.407], ["N", 0.3333, 0.1667, 0.407], ["N", 0.5, 0.5, 0.407], ["N", 0.6667, 0.8333, 0.407], ["N", 0.5, 0.0, 0.407], ["N", 0.6667, 0.3333, 0.407], ["N", 0.8333, 0.6667, 0.407], ["N", 0.8333, 0.1667, 0.407], ["Ga", 0.0, 0.5, 0.3664], ["Ga", 0.1667, 0.8333, 0.3664], ["Ga", 0.0, 0.0, 0.3664], ["Ga", 0.1667, 0.3333, 0.3664], ["Ga", 0.3333, 0.6667, 0.3664], ["Ga", 0.3333, 0.1667, 0.3664], ["Ga", 0.5, 0.5, 0.3664], ["Ga", 0.6667, 0.8333, 0.3664], ["Ga", 0.5, 0.0, 0.3664], ["Ga", 0.6667, 0.3333, 0.3664], ["Ga", 0.8333, 0.6667, 0.3664], ["Ga", 0.8333, 0.1667, 0.3664], ["N", 0.1667, 0.6667, 0.3532], ["N", 0.3333, 1.0, 0.3532], ["N", 0.1667, 0.1667, 0.3532], ["N", 0.3333, 0.5, 0.3532], ["N", 0.5, 0.8333, 0.3532], ["N", 0.5, 0.3333, 0.3532], ["N", 0.6667, 0.6667, 0.3532], ["N", 0.8333, 1.0, 0.3532], ["N", 0.6667, 0.1667, 0.3532], ["N", 0.8333, 0.5, 0.3532], ["N", 0.0, 0.8333, 0.3532], ["N", 1.0, 0.3333, 0.3532], ["H", 0.3333, 1.0, 0.332], ["H", 0.1667, 0.1667, 0.332], ["H", 0.3333, 0.5, 0.332], ["H", 0.5, 0.8333, 0.332], ["H", 0.6667, 0.6667, 0.332], ["H", 0.6667, 0.1667, 0.332], ["H", 0.8333, 0.5, 0.332], ["H", 0.0, 0.8333, 0.332], ["H", 1.0, 0.3333, 0.332], ["Ga", 0.9914, 0.4928, 0.999], ["Ga", 0.1627, 0.8282, 0.0005], ["Ga", 0.0021, 0.9961, 0.0009], ["Ga", 0.1646, 0.3358, 0.0004], ["Ga", 0.3336, 0.6624, 0.9975], ["Ga", 0.3279, 0.163, 0.0025], ["Ga", 0.5021, 0.4968, 0.0005], ["Ga", 0.6653, 0.8312, 0.0023], ["Ga", 0.4925, 0.9933, 0.0016], ["Ga", 0.6566, 0.3187, 0.9976], ["Ga", 0.8381, 0.6634, 0.0005], ["Ga", 0.8252, 0.1572, 0.0005], ["N", 0.1629, 0.6583, 0.0118], ["N", 0.3276, 0.9949, 0.0143], ["N", 0.1638, 0.1687, 0.0135], ["N", 0.3351, 0.4986, 0.0127], ["N", 0.495, 0.8284, 0.0137], ["N", 0.4983, 0.3292, 0.0132], ["N", 0.6687, 0.6631, 0.0137], ["N", 0.8349, 0.9968, 0.0144], ["N", 0.6606, 0.1591, 0.0137], ["N", 0.824, 0.4889, 0.0123], ["N", 0.0, 0.8297, 0.0146], ["N", 0.994, 0.3285, 0.0128], ["Ga", 0.1665, 0.6653, 0.0531], ["Ga", 0.3325, 0.9989, 0.0545], ["Ga", 0.1659, 0.1672, 0.0542], ["Ga", 0.3339, 0.5005, 0.0536], ["Ga", 0.499, 0.8324, 0.0541], ["Ga", 0.5009, 0.3334, 0.0538], ["Ga", 0.6673, 0.6662, 0.054], ["Ga", 0.8339, 0.0, 0.0543], ["Ga", 0.6662, 0.1663, 0.054], ["Ga", 0.8318, 0.4981, 0.0533], ["Ga", 0.0, 0.833, 0.0545], ["Ga", 0.9991, 0.3329, 0.0536], ["N", 0.0, 0.5, 0.0671], ["N", 0.1667, 0.8333, 0.0671], ["N", 0.0, 0.0, 0.0671], ["N", 0.1667, 0.3333, 0.0671], ["N", 0.3333, 0.6667, 0.0671], ["N", 0.3333, 0.1667, 0.0671], ["N", 0.5, 0.5, 0.0671], ["N", 0.6667, 0.8333, 0.0671], ["N", 0.5, 0.0, 0.0671], ["N", 0.6667, 0.3333, 0.0671], ["N", 0.8333, 0.6667, 0.0671], ["N", 0.8333, 0.1667, 0.0671], ["Ga", 0.0, 0.5, 0.1077], ["Ga", 0.1667, 0.8333, 0.1077], ["Ga", 0.0, 0.0, 0.1077], ["Ga", 0.1667, 0.3333, 0.1077], ["Ga", 0.3333, 0.6667, 0.1077], ["Ga", 0.3333, 0.1667, 0.1077], ["Ga", 0.5, 0.5, 0.1077], ["Ga", 0.6667, 0.8333, 0.1077], ["Ga", 0.5, 0.0, 0.1077], ["Ga", 0.6667, 0.3333, 0.1077], ["Ga", 0.8333, 0.6667, 0.1077], ["Ga", 0.8333, 0.1667, 0.1077], ["N", 0.1667, 0.6667, 0.121], ["N", 0.3333, 1.0, 0.121], ["N", 0.1667, 0.1667, 0.121], ["N", 0.3333, 0.5, 0.121], ["N", 0.5, 0.8333, 0.121], ["N", 0.5, 0.3333, 0.121], ["N", 0.6667, 0.6667, 0.121], ["N", 0.8333, 1.0, 0.121], ["N", 0.6667, 0.1667, 0.121], ["N", 0.8333, 0.5, 0.121], ["N", 0.0, 0.8333, 0.121], ["N", 1.0, 0.3333, 0.121], ["Ga", 0.1667, 0.6667, 0.1616], ["Ga", 0.3333, 1.0, 0.1616], ["Ga", 0.1667, 0.1667, 0.1616], ["Ga", 0.3333, 0.5, 0.1616], ["Ga", 0.5, 0.8333, 0.1616], ["Ga", 0.5, 0.3333, 0.1616], ["Ga", 0.6667, 0.6667, 0.1616], ["Ga", 0.8333, 1.0, 0.1616], ["Ga", 0.6667, 0.1667, 0.1616], ["Ga", 0.8333, 0.5, 0.1616], ["Ga", 0.0, 0.8333, 0.1616], ["Ga", 1.0, 0.3333, 0.1616], ["N", 0.0, 0.5, 0.1749], ["N", 0.1667, 0.8333, 0.1749], ["N", 0.0, 0.0, 0.1749], ["N", 0.1667, 0.3333, 0.1749], ["N", 0.3333, 0.6667, 0.1749], ["N", 0.3333, 0.1667, 0.1749], ["N", 0.5, 0.5, 0.1749], ["N", 0.6667, 0.8333, 0.1749], ["N", 0.5, 0.0, 0.1749], ["N", 0.6667, 0.3333, 0.1749], ["N", 0.8333, 0.6667, 0.1749], ["N", 0.8333, 0.1667, 0.1749], ["Ga", 0.0, 0.5, 0.2155], ["Ga", 0.1667, 0.8333, 0.2155], ["Ga", 0.0, 0.0, 0.2155], ["Ga", 0.1667, 0.3333, 0.2155], ["Ga", 0.3333, 0.6667, 0.2155], ["Ga", 0.3333, 0.1667, 0.2155], ["Ga", 0.5, 0.5, 0.2155], ["Ga", 0.6667, 0.8333, 0.2155], ["Ga", 0.5, 0.0, 0.2155], ["Ga", 0.6667, 0.3333, 0.2155], ["Ga", 0.8333, 0.6667, 0.2155], ["Ga", 0.8333, 0.1667, 0.2155], ["N", 0.1667, 0.6667, 0.2287], ["N", 0.3333, 1.0, 0.2287], ["N", 0.1667, 0.1667, 0.2287], ["N", 0.3333, 0.5, 0.2287], ["N", 0.5, 0.8333, 0.2287], ["N", 0.5, 0.3333, 0.2287], ["N", 0.6667, 0.6667, 0.2287], ["N", 0.8333, 1.0, 0.2287], ["N", 0.6667, 0.1667, 0.2287], ["N", 0.8333, 0.5, 0.2287], ["N", 0.0, 0.8333, 0.2287], ["N", 1.0, 0.3333, 0.2287], ["H", 0.3333, 1.0, 0.2499], ["H", 0.1667, 0.1667, 0.2499], ["H", 0.3333, 0.5, 0.2499], ["H", 0.5, 0.8333, 0.2499], ["H", 0.6667, 0.6667, 0.2499], ["H", 0.6667, 0.1667, 0.2499], ["H", 0.8333, 0.5, 0.2499], ["H", 0.0, 0.8333, 0.2499], ["H", 1.0, 0.3333, 0.2499], ["O", 0.7198, 0.2009, 0.9123], ["Be", 0.2588, 0.4922, 0.7868], ["Ga", 0.6792, 0.6841, 0.6324], ["O", 0.5098, 0.5324, 0.6192], ["Ga", 0.2962, 0.8035, 0.9444], ["O", 0.991, 0.506, 0.7139], ["O", 0.916, 0.2495, 0.7219], ["Ga", 0.8624, 0.2739, 0.7896], ["O", 0.1883, 0.4177, 0.7149], ["Be", 0.2019, 0.4357, 0.6833], ["O", 0.9597, 0.9849, 0.8717], ["Ga", 0.1731, 0.1064, 0.9417], ["O", 0.8977, 0.4374, 0.7719], ["Be", 0.0921, 0.263, 0.8336], ["Be", 0.5716, 0.2129, 0.6349], ["N", 0.494, 0.4653, 0.7254], ["Be", 0.6653, 0.8522, 0.907], ["O", 0.6462, 0.6803, 0.915], ["Ga", 0.087, 0.7375, 0.8932], ["Ga", 0.08, 0.1486, 0.7858], ["Ga", 0.1765, 0.162, 0.6363], ["O", 0.0082, 0.2735, 0.912], ["Ga", 0.3222, 0.442, 0.7411], ["Be", 0.0109, 0.8274, 0.9481], ["N", 0.9809, 0.8087, 0.8211], ["Ga", 0.8513, 0.0107, 0.6349], ["N", 0.8894, 0.964, 0.7761], ["Ga", 0.1472, 0.8217, 0.6839], ["Be", 0.4869, 0.7289, 0.7675], ["O", 0.126, 0.1432, 0.8233], ["Be", 0.717, 0.708, 0.8854], ["O", 0.816, 0.996, 0.9123], ["O", 0.8067, 0.1161, 0.8698], ["Ga", 0.3402, 0.5132, 0.6334], ["N", 0.8598, 0.6781, 0.9605], ["O", 0.8519, 0.7017, 0.6202], ["O", 0.3309, 0.9708, 0.6723], ["Ga", 0.7005, 0.6882, 0.9527], ["O", 0.0187, 0.9962, 0.6191], ["O", 0.481, 0.0233, 0.8706], ["Ga", 0.9458, 0.1335, 0.7005], ["Be", 0.8235, 0.9837, 0.8758], ["Ga", 0.5328, 0.3086, 0.7299], ["Be", 0.9871, 0.4924, 0.6795], ["O", 0.6075, 0.2536, 0.9609], ["O", 0.6708, 0.7409, 0.8235], ["N", 0.009, 0.9844, 0.9611], ["O", 0.6784, 0.4403, 0.7561], ["O", 0.9996, 0.255, 0.8055], ["Ga", 0.1805, 0.2963, 0.894], ["O", 0.7014, 0.215, 0.8118], ["O", 0.6694, 0.6304, 0.6699], ["Be", 0.5795, 0.881, 0.7084], ["Ga", 0.2964, 0.9912, 0.7867], ["Ga", 0.0603, 0.9796, 0.8428], ["N", 0.5389, 0.8688, 0.7908], ["N", 0.1533, 0.8289, 0.621], ["Ga", 0.6645, 0.1553, 0.8735], ["O", 0.3203, 0.1473, 0.6189], ["Be", 0.5853, 0.7534, 0.8495], ["O", 0.1873, 0.3256, 0.6217], ["Ga", 0.3222, 0.9827, 0.6334], ["Ga", 0.6756, 0.6063, 0.7483], ["N", 0.273, 0.8288, 0.907], ["Be", 0.2903, 0.5012, 0.9457], ["Ga", 0.4276, 0.8396, 0.8862], ["O", 0.8282, 0.4223, 0.6664], ["O", 0.16, 0.3722, 0.9618], ["Be", 0.0667, 0.0288, 0.68], ["N", 0.3503, 0.6691, 0.9573], ["N", 0.2776, 0.856, 0.8101], ["O", 0.9762, 0.5089, 0.6187], ["O", 0.3776, 0.1417, 0.7149], ["N", 0.7565, 0.622, 0.867], ["Be", 0.8588, 0.1614, 0.9012], ["O", 0.5222, 0.982, 0.7153], ["Ga", 0.3863, 0.7738, 0.8169], ["Ga", 0.147, 0.6562, 0.633], ["O", 0.4591, 0.1402, 0.9198], ["Be", 0.8331, 0.4311, 0.6345], ["O", 0.0192, 0.8435, 0.9151], ["O", 0.9392, 0.5587, 0.9046], ["N", 0.9798, 0.1169, 0.6632], ["O", 0.5061, 0.7315, 0.7027], ["N", 0.2991, 0.6437, 0.6206], ["O", 0.9467, 0.4578, 0.9598], ["N", 0.1679, 0.3657, 0.8594], ["Ga", 0.8477, 0.5295, 0.9388], ["Ga", 0.1397, 0.7923, 0.8368], ["O", 0.3493, 0.594, 0.7627], ["O", 0.6862, 0.8276, 0.8745], ["O", 0.119, 0.6439, 0.8585], ["N", 0.0311, 0.0325, 0.7153], ["Ga", 0.7016, 0.1324, 0.7263], ["Ga", 0.2312, 0.5524, 0.8519], ["Ga", 0.9762, 0.3133, 0.9472], ["Ga", 0.5839, 0.0603, 0.7872], ["Ga", 0.1855, 0.0291, 0.7316], ["O", 0.0622, 0.3965, 0.6677], ["Ga", 0.849, 0.9916, 0.9503], ["O", 0.2171, 0.337, 0.7723], ["O", 0.4638, 0.1077, 0.7712], ["O", 0.7514, 0.984, 0.714], ["Be", 0.0014, 0.2679, 0.6468], ["O", 0.2289, 0.1365, 0.671], ["O", 0.3375, 0.4446, 0.9189], ["Ga", 0.8397, 0.746, 0.6856], ["O", 0.1514, 0.8206, 0.9619], ["O", 0.2183, 0.8839, 0.7192], ["Ga", 0.516, 0.4704, 0.9234], ["N", 0.4235, 0.7285, 0.8545], ["O", 0.4611, 0.9864, 0.9621], ["Ga", 0.6334, 0.0524, 0.9389], ["N", 0.1664, 0.9265, 0.867], ["N", 0.8176, 0.1409, 0.9608], ["Be", 0.6844, 0.3186, 0.6804], ["O", 0.3462, 0.4783, 0.6703], ["O", 0.3245, 0.1522, 0.9642], ["Ga", 0.9783, 0.8472, 0.7831], ["N", 0.6699, 0.8334, 0.963], ["O", 0.5314, 0.52, 0.9618], ["O", 0.6907, 0.3393, 0.6193], ["Be", 0.0037, 0.8351, 0.6321], ["Ga", 0.5061, 0.577, 0.6929], ["Be", 0.7152, 0.3474, 0.8277], ["N", 0.1937, 0.1336, 0.9042], ["O", 0.8847, 0.1878, 0.6213], ["O", 0.1078, 0.6512, 0.6705], ["O", 0.6251, 0.7274, 0.763], ["O", 0.7405, 0.1336, 0.7639], ["Ga", 0.8338, 0.4254, 0.7357], ["N", 0.0058, 0.8567, 0.6683], ["Be", 0.6148, 0.2674, 0.9262], ["N", 0.6827, 0.2897, 0.7143], ["Be", 0.447, 0.1316, 0.9526], ["Be", 0.0633, 0.9697, 0.8931], ["O", 0.7123, 0.3298, 0.8598], ["O", 0.2605, 0.5718, 0.8125], ["O", 0.8546, 0.6694, 0.7703], ["Be", 0.3837, 0.9864, 0.71], ["N", 0.6927, 0.854, 0.6232], ["N", 0.6625, 0.4282, 0.9181], ["Ga", 0.7076, 0.8579, 0.7931], ["Ga", 0.7943, 0.6619, 0.8307], ["Be", 0.3756, 0.1435, 0.6791], ["O", 0.7955, 0.7435, 0.7215], ["Ga", 0.7652, 0.4815, 0.8839], ["Be", 0.041, 0.3995, 0.719], ["N", 0.5431, 0.8751, 0.9189], ["O", 0.504, 0.0605, 0.6204], ["Ga", 0.3267, 0.0258, 0.8925], ["N", 0.1549, 0.0142, 0.7707], ["Ga", 0.8591, 0.9264, 0.7371], ["Be", 0.8067, 0.5139, 0.7824], ["O", 0.5361, 0.2342, 0.6654], ["O", 0.7575, 0.4894, 0.8134], ["Be", 0.5148, 0.7793, 0.9466]]}, "structure_after_r2scan": {"lattice_angstrom": [[9.567, 5.524, 0.0], [-9.567, 5.524, 0.0], [0.0, 0.0, 48.217]], "sites_fractional": [["Ga", 0.9989, 0.5025, 0.5808], ["Ga", 0.1663, 0.8333, 0.5813], ["Ga", 0.0033, 0.9998, 0.5799], ["Ga", 0.1708, 0.3355, 0.5815], ["Ga", 0.3315, 0.6683, 0.583], ["Ga", 0.3345, 0.1655, 0.5808], ["Ga", 0.5036, 0.5042, 0.5804], ["Ga", 0.6704, 0.8407, 0.5842], ["Ga", 0.5059, 0.0082, 0.5827], ["Ga", 0.6716, 0.3365, 0.5813], ["Ga", 0.8381, 0.6716, 0.5814], ["Ga", 0.8431, 0.1749, 0.5833], ["N", 0.1659, 0.6677, 0.5678], ["N", 0.3361, 0.0003, 0.5682], ["N", 0.1692, 0.1689, 0.5681], ["N", 0.3359, 0.5018, 0.5683], ["N", 0.5019, 0.838, 0.5702], ["N", 0.5023, 0.3345, 0.5692], ["N", 0.6705, 0.6724, 0.5688], ["N", 0.8376, 0.0058, 0.569], ["N", 0.6746, 0.1702, 0.569], ["N", 0.8332, 0.5037, 0.5679], ["N", 0.0022, 0.8348, 0.5673], ["N", 0.006, 0.3386, 0.5688], ["Ga", 0.1668, 0.6669, 0.5279], ["Ga", 0.3337, 0.9994, 0.528], ["Ga", 0.167, 0.1672, 0.5277], ["Ga", 0.3333, 0.5005, 0.528], ["Ga", 0.5003, 0.834, 0.5291], ["Ga", 0.5004, 0.3336, 0.5282], ["Ga", 0.6677, 0.6683, 0.5283], ["Ga", 0.8331, 0.0006, 0.5285], ["Ga", 0.6678, 0.1665, 0.5284], ["Ga", 0.8334, 0.5009, 0.5277], ["Ga", 0.0004, 0.8331, 0.5274], ["Ga", 0.0006, 0.3338, 0.5282], ["N", 0.0, 0.5, 0.5148], ["N", 0.1667, 0.8333, 0.5148], ["N", 0.0, 0.0, 0.5148], ["N", 0.1667, 0.3333, 0.5148], ["N", 0.3333, 0.6667, 0.5148], ["N", 0.3333, 0.1667, 0.5148], ["N", 0.5, 0.5, 0.5148], ["N", 0.6667, 0.8333, 0.5148], ["N", 0.5, 0.0, 0.5148], ["N", 0.6667, 0.3333, 0.5148], ["N", 0.8333, 0.6667, 0.5148], ["N", 0.8333, 0.1667, 0.5148], ["Ga", 0.0, 0.5, 0.4742], ["Ga", 0.1667, 0.8333, 0.4742], ["Ga", 0.0, 0.0, 0.4742], ["Ga", 0.1667, 0.3333, 0.4742], ["Ga", 0.3333, 0.6667, 0.4742], ["Ga", 0.3333, 0.1667, 0.4742], ["Ga", 0.5, 0.5, 0.4742], ["Ga", 0.6667, 0.8333, 0.4742], ["Ga", 0.5, 0.0, 0.4742], ["Ga", 0.6667, 0.3333, 0.4742], ["Ga", 0.8333, 0.6667, 0.4742], ["Ga", 0.8333, 0.1667, 0.4742], ["N", 0.1667, 0.6667, 0.4609], ["N", 0.3333, 1.0, 0.4609], ["N", 0.1667, 0.1667, 0.4609], ["N", 0.3333, 0.5, 0.4609], ["N", 0.5, 0.8333, 0.4609], ["N", 0.5, 0.3333, 0.4609], ["N", 0.6667, 0.6667, 0.4609], ["N", 0.8333, 1.0, 0.4609], ["N", 0.6667, 0.1667, 0.4609], ["N", 0.8333, 0.5, 0.4609], ["N", 0.0, 0.8333, 0.4609], ["N", 1.0, 0.3333, 0.4609], ["Ga", 0.1667, 0.6667, 0.4203], ["Ga", 0.3333, 1.0, 0.4203], ["Ga", 0.1667, 0.1667, 0.4203], ["Ga", 0.3333, 0.5, 0.4203], ["Ga", 0.5, 0.8333, 0.4203], ["Ga", 0.5, 0.3333, 0.4203], ["Ga", 0.6667, 0.6667, 0.4203], ["Ga", 0.8333, 1.0, 0.4203], ["Ga", 0.6667, 0.1667, 0.4203], ["Ga", 0.8333, 0.5, 0.4203], ["Ga", 0.0, 0.8333, 0.4203], ["Ga", 1.0, 0.3333, 0.4203], ["N", 0.0, 0.5, 0.407], ["N", 0.1667, 0.8333, 0.407], ["N", 0.0, 0.0, 0.407], ["N", 0.1667, 0.3333, 0.407], ["N", 0.3333, 0.6667, 0.407], ["N", 0.3333, 0.1667, 0.407], ["N", 0.5, 0.5, 0.407], ["N", 0.6667, 0.8333, 0.407], ["N", 0.5, 0.0, 0.407], ["N", 0.6667, 0.3333, 0.407], ["N", 0.8333, 0.6667, 0.407], ["N", 0.8333, 0.1667, 0.407], ["Ga", 0.0, 0.5, 0.3664], ["Ga", 0.1667, 0.8333, 0.3664], ["Ga", 0.0, 0.0, 0.3664], ["Ga", 0.1667, 0.3333, 0.3664], ["Ga", 0.3333, 0.6667, 0.3664], ["Ga", 0.3333, 0.1667, 0.3664], ["Ga", 0.5, 0.5, 0.3664], ["Ga", 0.6667, 0.8333, 0.3664], ["Ga", 0.5, 0.0, 0.3664], ["Ga", 0.6667, 0.3333, 0.3664], ["Ga", 0.8333, 0.6667, 0.3664], ["Ga", 0.8333, 0.1667, 0.3664], ["N", 0.1667, 0.6667, 0.3532], ["N", 0.3333, 1.0, 0.3532], ["N", 0.1667, 0.1667, 0.3532], ["N", 0.3333, 0.5, 0.3532], ["N", 0.5, 0.8333, 0.3532], ["N", 0.5, 0.3333, 0.3532], ["N", 0.6667, 0.6667, 0.3532], ["N", 0.8333, 1.0, 0.3532], ["N", 0.6667, 0.1667, 0.3532], ["N", 0.8333, 0.5, 0.3532], ["N", 0.0, 0.8333, 0.3532], ["N", 1.0, 0.3333, 0.3532], ["H", 0.3333, 1.0, 0.332], ["H", 0.1667, 0.1667, 0.332], ["H", 0.3333, 0.5, 0.332], ["H", 0.5, 0.8333, 0.332], ["H", 0.6667, 0.6667, 0.332], ["H", 0.6667, 0.1667, 0.332], ["H", 0.8333, 0.5, 0.332], ["H", 0.0, 0.8333, 0.332], ["H", 1.0, 0.3333, 0.332], ["Ga", 0.9915, 0.4948, 0.9987], ["Ga", 0.1626, 0.83, 0.0002], ["Ga", 0.002, 0.9978, 0.0006], ["Ga", 0.1649, 0.3379, 0.0003], ["Ga", 0.3336, 0.6643, 0.9972], ["Ga", 0.3283, 0.1646, 0.0023], ["Ga", 0.5029, 0.4986, 0.0002], ["Ga", 0.6653, 0.833, 0.0019], ["Ga", 0.4927, 0.9956, 0.0013], ["Ga", 0.657, 0.3206, 0.9974], ["Ga", 0.8382, 0.6656, 0.0001], ["Ga", 0.8256, 0.1592, 0.0002], ["N", 0.163, 0.6602, 0.0117], ["N", 0.3277, 0.9965, 0.0143], ["N", 0.1642, 0.1704, 0.0135], ["N", 0.3358, 0.5004, 0.0126], ["N", 0.4952, 0.8304, 0.0136], ["N", 0.4987, 0.3308, 0.0131], ["N", 0.6688, 0.6649, 0.0137], ["N", 0.8348, 0.9984, 0.0143], ["N", 0.661, 0.1609, 0.0136], ["N", 0.8245, 0.491, 0.0122], ["N", 0.0003, 0.8315, 0.0146], ["N", 0.9944, 0.3306, 0.0128], ["Ga", 0.1664, 0.6655, 0.0529], ["Ga", 0.3325, 0.999, 0.0543], ["Ga", 0.166, 0.1674, 0.054], ["Ga", 0.3341, 0.5007, 0.0533], ["Ga", 0.4989, 0.8326, 0.0538], ["Ga", 0.5009, 0.3337, 0.0536], ["Ga", 0.6674, 0.6664, 0.0538], ["Ga", 0.8339, 0.0001, 0.0541], ["Ga", 0.6661, 0.1664, 0.0538], ["Ga", 0.8317, 0.4983, 0.0531], ["Ga", 0.0001, 0.8331, 0.0543], ["Ga", 0.9991, 0.3331, 0.0535], ["N", 0.0, 0.5, 0.0671], ["N", 0.1667, 0.8333, 0.0671], ["N", 0.0, 0.0, 0.0671], ["N", 0.1667, 0.3333, 0.0671], ["N", 0.3333, 0.6667, 0.0671], ["N", 0.3333, 0.1667, 0.0671], ["N", 0.5, 0.5, 0.0671], ["N", 0.6667, 0.8333, 0.0671], ["N", 0.5, 0.0, 0.0671], ["N", 0.6667, 0.3333, 0.0671], ["N", 0.8333, 0.6667, 0.0671], ["N", 0.8333, 0.1667, 0.0671], ["Ga", 0.0, 0.5, 0.1077], ["Ga", 0.1667, 0.8333, 0.1077], ["Ga", 0.0, 0.0, 0.1077], ["Ga", 0.1667, 0.3333, 0.1077], ["Ga", 0.3333, 0.6667, 0.1077], ["Ga", 0.3333, 0.1667, 0.1077], ["Ga", 0.5, 0.5, 0.1077], ["Ga", 0.6667, 0.8333, 0.1077], ["Ga", 0.5, 0.0, 0.1077], ["Ga", 0.6667, 0.3333, 0.1077], ["Ga", 0.8333, 0.6667, 0.1077], ["Ga", 0.8333, 0.1667, 0.1077], ["N", 0.1667, 0.6667, 0.121], ["N", 0.3333, 1.0, 0.121], ["N", 0.1667, 0.1667, 0.121], ["N", 0.3333, 0.5, 0.121], ["N", 0.5, 0.8333, 0.121], ["N", 0.5, 0.3333, 0.121], ["N", 0.6667, 0.6667, 0.121], ["N", 0.8333, 1.0, 0.121], ["N", 0.6667, 0.1667, 0.121], ["N", 0.8333, 0.5, 0.121], ["N", 0.0, 0.8333, 0.121], ["N", 1.0, 0.3333, 0.121], ["Ga", 0.1667, 0.6667, 0.1616], ["Ga", 0.3333, 1.0, 0.1616], ["Ga", 0.1667, 0.1667, 0.1616], ["Ga", 0.3333, 0.5, 0.1616], ["Ga", 0.5, 0.8333, 0.1616], ["Ga", 0.5, 0.3333, 0.1616], ["Ga", 0.6667, 0.6667, 0.1616], ["Ga", 0.8333, 1.0, 0.1616], ["Ga", 0.6667, 0.1667, 0.1616], ["Ga", 0.8333, 0.5, 0.1616], ["Ga", 0.0, 0.8333, 0.1616], ["Ga", 1.0, 0.3333, 0.1616], ["N", 0.0, 0.5, 0.1749], ["N", 0.1667, 0.8333, 0.1749], ["N", 0.0, 0.0, 0.1749], ["N", 0.1667, 0.3333, 0.1749], ["N", 0.3333, 0.6667, 0.1749], ["N", 0.3333, 0.1667, 0.1749], ["N", 0.5, 0.5, 0.1749], ["N", 0.6667, 0.8333, 0.1749], ["N", 0.5, 0.0, 0.1749], ["N", 0.6667, 0.3333, 0.1749], ["N", 0.8333, 0.6667, 0.1749], ["N", 0.8333, 0.1667, 0.1749], ["Ga", 0.0, 0.5, 0.2155], ["Ga", 0.1667, 0.8333, 0.2155], ["Ga", 0.0, 0.0, 0.2155], ["Ga", 0.1667, 0.3333, 0.2155], ["Ga", 0.3333, 0.6667, 0.2155], ["Ga", 0.3333, 0.1667, 0.2155], ["Ga", 0.5, 0.5, 0.2155], ["Ga", 0.6667, 0.8333, 0.2155], ["Ga", 0.5, 0.0, 0.2155], ["Ga", 0.6667, 0.3333, 0.2155], ["Ga", 0.8333, 0.6667, 0.2155], ["Ga", 0.8333, 0.1667, 0.2155], ["N", 0.1667, 0.6667, 0.2287], ["N", 0.3333, 1.0, 0.2287], ["N", 0.1667, 0.1667, 0.2287], ["N", 0.3333, 0.5, 0.2287], ["N", 0.5, 0.8333, 0.2287], ["N", 0.5, 0.3333, 0.2287], ["N", 0.6667, 0.6667, 0.2287], ["N", 0.8333, 1.0, 0.2287], ["N", 0.6667, 0.1667, 0.2287], ["N", 0.8333, 0.5, 0.2287], ["N", 0.0, 0.8333, 0.2287], ["N", 1.0, 0.3333, 0.2287], ["H", 0.3333, 1.0, 0.2499], ["H", 0.1667, 0.1667, 0.2499], ["H", 0.3333, 0.5, 0.2499], ["H", 0.5, 0.8333, 0.2499], ["H", 0.6667, 0.6667, 0.2499], ["H", 0.6667, 0.1667, 0.2499], ["H", 0.8333, 0.5, 0.2499], ["H", 0.0, 0.8333, 0.2499], ["H", 1.0, 0.3333, 0.2499], ["O", 0.7212, 0.2079, 0.912], ["Be", 0.2579, 0.5022, 0.7864], ["Ga", 0.6769, 0.6795, 0.6328], ["O", 0.5084, 0.5297, 0.6192], ["Ga", 0.2978, 0.8096, 0.9439], ["O", 0.9866, 0.5033, 0.7137], ["O", 0.9136, 0.2465, 0.7208], ["Ga", 0.8621, 0.2826, 0.7899], ["O", 0.1856, 0.419, 0.7152], ["Be", 0.1994, 0.4339, 0.6835], ["O", 0.9617, 0.9946, 0.8719], ["Ga", 0.1739, 0.1139, 0.9417], ["O", 0.9, 0.4459, 0.772], ["Be", 0.092, 0.2712, 0.8333], ["Be", 0.5688, 0.2086, 0.6352], ["N", 0.4909, 0.4624, 0.7264], ["Be", 0.6651, 0.8586, 0.9067], ["O", 0.6466, 0.6876, 0.9148], ["Ga", 0.0875, 0.7462, 0.8928], ["Ga", 0.0782, 0.1558, 0.7856], ["Ga", 0.1732, 0.1577, 0.6368], ["O", 0.0087, 0.2823, 0.9116], ["Ga", 0.3208, 0.4461, 0.7414], ["Be", 0.0126, 0.8338, 0.9479], ["N", 0.9846, 0.8187, 0.8214], ["Ga", 0.8512, 0.0059, 0.6351], ["N", 0.8909, 0.9709, 0.7758], ["Ga", 0.1462, 0.8171, 0.6844], ["Be", 0.4893, 0.7374, 0.7667], ["O", 0.1256, 0.1514, 0.8231], ["Be", 0.7171, 0.716, 0.8852], ["O", 0.8152, 0.0032, 0.9122], ["O", 0.8078, 0.1238, 0.8696], ["Ga", 0.3381, 0.5082, 0.6337], ["N", 0.8613, 0.6837, 0.9603], ["O", 0.8493, 0.6967, 0.6203], ["O", 0.3279, 0.9664, 0.6724], ["Ga", 0.7017, 0.6926, 0.9521], ["O", 0.0165, 0.9916, 0.6191], ["O", 0.4826, 0.0315, 0.8706], ["Ga", 0.9431, 0.1274, 0.7006], ["Be", 0.8252, 0.9919, 0.8762], ["Ga", 0.5289, 0.3015, 0.7321], ["Be", 0.9828, 0.4886, 0.6796], ["O", 0.6092, 0.2574, 0.9607], ["O", 0.6751, 0.7529, 0.8232], ["N", 0.01, 0.9891, 0.9611], ["O", 0.6796, 0.4444, 0.7567], ["O", 0.997, 0.2611, 0.806], ["Ga", 0.1812, 0.3035, 0.8934], ["O", 0.6995, 0.2226, 0.8118], ["O", 0.6669, 0.6268, 0.6702], ["Be", 0.5784, 0.8791, 0.7088], ["Ga", 0.3009, 0.0052, 0.7863], ["Ga", 0.0611, 0.989, 0.8428], ["N", 0.5397, 0.8775, 0.7898], ["N", 0.1517, 0.8246, 0.6211], ["Ga", 0.6661, 0.1638, 0.8729], ["O", 0.3159, 0.1408, 0.6191], ["Be", 0.5876, 0.7633, 0.849], ["O", 0.1918, 0.3227, 0.6211], ["Ga", 0.3199, 0.9783, 0.6338], ["Ga", 0.6718, 0.607, 0.7485], ["N", 0.274, 0.8364, 0.9066], ["Be", 0.2896, 0.5046, 0.9454], ["Ga", 0.4287, 0.8473, 0.8857], ["O", 0.8241, 0.4177, 0.6666], ["O", 0.1601, 0.375, 0.9619], ["Be", 0.0647, 0.0226, 0.6803], ["N", 0.3503, 0.673, 0.9571], ["N", 0.2882, 0.8765, 0.8107], ["O", 0.9728, 0.5045, 0.6189], ["O", 0.3753, 0.1376, 0.7151], ["N", 0.7591, 0.6316, 0.867], ["Be", 0.8597, 0.1711, 0.9009], ["O", 0.5207, 0.9799, 0.7162], ["Ga", 0.3886, 0.7842, 0.8165], ["Ga", 0.1443, 0.6517, 0.6333], ["O", 0.4607, 0.146, 0.9199], ["Be", 0.8296, 0.4277, 0.6347], ["O", 0.0214, 0.8521, 0.9151], ["O", 0.9411, 0.5667, 0.9045], ["N", 0.9794, 0.1137, 0.6632], ["O", 0.5057, 0.7292, 0.7028], ["N", 0.2955, 0.6377, 0.6208], ["O", 0.9471, 0.4616, 0.9598], ["N", 0.1707, 0.3751, 0.859], ["Ga", 0.8491, 0.535, 0.9385], ["Ga", 0.1456, 0.8061, 0.8366], ["O", 0.3526, 0.6012, 0.7626], ["O", 0.687, 0.8357, 0.8744], ["O", 0.1225, 0.656, 0.858], ["N", 0.0267, 0.0252, 0.715], ["Ga", 0.7027, 0.1334, 0.7262], ["Ga", 0.2318, 0.5615, 0.8513], ["Ga", 0.9762, 0.3172, 0.947], ["Ga", 0.5843, 0.0696, 0.7866], ["Ga", 0.1827, 0.0273, 0.7316], ["O", 0.0598, 0.3929, 0.6676], ["Ga", 0.8493, 0.995, 0.9499], ["O", 0.2144, 0.3453, 0.7727], ["O", 0.468, 0.1239, 0.77], ["O", 0.7491, 0.9808, 0.714], ["Be", 0.9942, 0.2619, 0.6478], ["O", 0.2266, 0.132, 0.6713], ["O", 0.3385, 0.4505, 0.9189], ["Ga", 0.8386, 0.7413, 0.6857], ["O", 0.1523, 0.8248, 0.9618], ["O", 0.2158, 0.8806, 0.7198], ["Ga", 0.5158, 0.4734, 0.9232], ["N", 0.426, 0.7373, 0.854], ["O", 0.4614, 0.9903, 0.9622], ["Ga", 0.6349, 0.0582, 0.9384], ["N", 0.1681, 0.9368, 0.8672], ["N", 0.8187, 0.1448, 0.9607], ["Be", 0.6803, 0.3162, 0.6811], ["O", 0.3439, 0.4755, 0.6707], ["O", 0.3255, 0.1561, 0.9641], ["Ga", 0.98, 0.8557, 0.7835], ["N", 0.6699, 0.8368, 0.9627], ["O", 0.5342, 0.5233, 0.9617], ["O", 0.6876, 0.3352, 0.6194], ["Be", 0.0021, 0.8294, 0.6324], ["Ga", 0.5039, 0.573, 0.6936], ["Be", 0.7158, 0.356, 0.8277], ["N", 0.1951, 0.1426, 0.9044], ["O", 0.8832, 0.1834, 0.6215], ["O", 0.1042, 0.6465, 0.6705], ["O", 0.6283, 0.7368, 0.762], ["O", 0.7422, 0.1426, 0.7639], ["Ga", 0.8306, 0.4283, 0.736], ["N", 0.0046, 0.8519, 0.6683], ["Be", 0.6167, 0.2732, 0.9257], ["N", 0.68, 0.2895, 0.7149], ["Be", 0.4481, 0.1356, 0.9524], ["Be", 0.0661, 0.9792, 0.8932], ["O", 0.7126, 0.3378, 0.8596], ["O", 0.259, 0.5833, 0.8119], ["O", 0.8528, 0.6775, 0.771], ["Be", 0.3821, 0.9837, 0.7113], ["N", 0.6916, 0.8497, 0.6234], ["N", 0.6637, 0.434, 0.9178], ["Ga", 0.7089, 0.8665, 0.7925], ["Ga", 0.7976, 0.6713, 0.8306], ["Be", 0.3736, 0.139, 0.6796], ["O", 0.7936, 0.7386, 0.7214], ["Ga", 0.767, 0.4901, 0.8836], ["Be", 0.0368, 0.3974, 0.719], ["N", 0.5424, 0.8805, 0.9187], ["O", 0.5017, 0.0565, 0.6205], ["Ga", 0.329, 0.0333, 0.8922], ["N", 0.1565, 0.0222, 0.7706], ["Ga", 0.8552, 0.921, 0.7372], ["Be", 0.8095, 0.523, 0.7826], ["O", 0.5336, 0.2292, 0.6656], ["O", 0.7607, 0.4982, 0.8136], ["Be", 0.5148, 0.7831, 0.9462]]}, "definitions": "The barrier for holes is the channel's valence edge less the insulator's, and that for electrons is the insulator's conduction edge less the channel's. By our own rule, the glass's valence edge passes over one filled level for every 20 anions, which in oxides usually puts it 0.2 to 0.7 eV under the highest, and with nitrogen can put it further. Its conduction edge passes over up to as many empty levels that are spread over fewer than ten atoms.", "run_times": ["r²SCAN and HSE06 on the channel's crystal (4 atoms): 11 s on 16 vCPUs (Intel Xeon).", "melt, quench and vibrations of the glass with PET-MAD, 6 runs (139 atoms): 2,991 to 3,067 s each on 4 vCPUs (AMD EPYC).", "r²SCAN relaxation of the glass in the DFT code, 6 runs (139 atoms): 211 to 377 s each on 16 vCPUs (AMD EPYC, Intel Xeon).", "levels of the glass in the DFT code, once with HSE06 and twice with dielectric-dependent PBE0, 6 runs (139 atoms): 405 to 695 s each on 16 vCPUs (AMD EPYC, Intel Xeon).", "melt and quench of the insulator on the channel with PET-MAD, 10 runs (325 atoms): 793 to 2,318 s each on 16 vCPUs (AMD EPYC, Intel Xeon).", "r²SCAN relaxation of the stack in the DFT code, 10 runs (415 atoms): 409 to 897 s each on 16 vCPUs (AMD EPYC, Intel Xeon)."]}